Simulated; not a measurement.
{"formula": "La2WO6", "space_group": "P2_12_12_1", "property": "point defect", "of": {"defect": "Mg on La's site", "site": ["La", "4a", 0.2367, 0.0476, 0.1739]}, "method": {"name": "r²SCAN supercell at one k-point, searched from several starting structures in PBEsol, corrected for its size, and set against HSE06's band edges", "program": "VASP 6.6.1, with our DFT code for the band edges and the permittivity, and pydefect 0.10.1 for the correction", "known_error": "Twenty-four acceptors' levels were 0.26 eV from measured ones on average, and mostly too deep; formation energies were 0.5 eV off for Schottky and Frenkel pairs, nearly all in halides, and a like calculation of neutral oxygen vacancies was 0.8 eV off."}, "notes": ["This Mg has no valence electron left to give once the defect's charge is −1, so at +1 the further holes are on the host's atoms. Only the nearest neighbours are listed, so longer bonds may be left out. In such a compound of W, HSE06's gap may be too wide as well as too narrow, and the levels' depths err with it. The edges' error also passes into the formation energies of charged states, and of those with a shallow or localised carrier.", "The remaining notes are on the crystal's structure and ground state.", "In a wide-gap oxide of Ti, V, Nb, Ta, Mo or W, the gap in r²SCAN is typically 0 to 15% below the measured edge of absorption, by our tests."], "caution": "The crystal's structure or ground state is in some doubt; see the notes after the results.", "values": {"host_band_gap_eV": 4.75, "stable_charges": [1, -1], "transition_levels": [{"charges": "+1/-1", "above_valence_band_eV": 1.45, "below_conduction_band_eV": 3.3}], "formation_energy_with_fermi_level_at_valence_band_top_eV": {"+1": 0.31, "-1": 3.2}, "formation_energy_with_fermi_level_in_mid_gap_eV": 0.83, "growth_for_these_energies": {"favours_the_defect": "most", "chemical_potentials_from_elements_at_0_K_eV": {"Mg": -4.85, "La": -8.02}, "in_equilibrium_with": ["O₂ gas at 1000 K and 1 bar", "solid La₂W₂O₉ (structure by analogy)", "solid MgO from the Materials Project"]}}, "structure": {"cell": {"a": 7.517, "b": 10.39, "c": 12.809}, "sites": [["La", "4a", 0.02, 0.2229, 0.4131], ["La", "4a", 0.0676, 0.0844, 0.9154], ["La", "4a", 0.2367, 0.0476, 0.1739], ["La", "4a", 0.2387, 0.5544, 0.3657], ["W", "4a", 0.0353, 0.3778, 0.1308], ["W", "4a", 0.051, 0.7287, 0.819], ["O", "4a", 0.0011, 0.2928, 0.8162], ["O", "4a", 0.0227, 0.5576, 0.7701], ["O", "4a", 0.0256, 0.2033, 0.081], ["O", "4a", 0.0286, 0.9433, 0.0704], ["O", "4a", 0.0496, 0.5451, 0.2069], ["O", "4a", 0.0986, 0.9474, 0.4814], ["O", "4a", 0.1514, 0.2485, 0.6107], ["O", "4a", 0.1746, 0.6571, 0.9351], ["O", "4a", 0.1747, 0.3042, 0.2485], ["O", "4a", 0.1768, 0.8821, 0.8505], ["O", "4a", 0.1788, 0.8518, 0.2943], ["O", "4a", 0.2509, 0.5897, 0.5556]], "relaxed_in": "r²SCAN", "starting_structure": "a calculated one from the Materials Project"}, "ground_state": {"method": "r²SCAN", "program": "our DFT code", "energy_above_hull_meV_per_atom": 7, "magnetic_order": "none"}, "notes_on_the_results": {"notes": ["Charges from +1 to −1 were calculated, in a supercell of 144 atoms whose images lie 12.8 Å apart. There, at one mean-value k-point, away from Γ, VASP relaxed twelve defect structures with PBEsol, and then, with r²SCAN, the best at each charge that the defect held. A relaxation stops, often at its first step in the second functional, once it is predicted to gain under 4 meV more in the first or 8 meV in the second, and that gain is counted. One that runs out of steps may have up to 50 meV left. The size correction (after Kumagai and Oba) uses a static permittivity of 28 to 48 by axis. Of three sites it is on the one that is lowest at a charge of −1, by 0.08 and 0.59 eV in PBEsol. Its other charges were started only there, and on another site its levels may differ. Of the four sites that La has, only three were calculated.", "Aligned by the mean electrostatic potential, HSE06's valence-band top lies 0.69 eV below r²SCAN's, and its conduction-band bottom 0.43 eV above r²SCAN's, whose gap is 3.63 eV with the supercell's settings. These values leave out spin–orbit coupling, which narrows the ground state's gap by 0.09 eV. Unless it is said below, a deep level stays put while those edges move, so its depth changes by that edge's shift.", "The level (+1/−1) takes more than one electron at once (negative U), and there the charge 0 lies 0.26 eV higher with its hole self-trapped (and its self-interaction taken out).", "At a charge of −1, it has 5 O at 1.98 to 2.27 Å, where La had 8 O at 2.32 to 2.76 Å (of which 3 O are now 3.11 to 3.46 Å away), and lies 0.7 Å off the site. At a charge of +1, it has 6 O at 1.97 to 2.73 Å, where La had 8 O at 2.32 to 2.76 Å (of which 2 O are now 2.92 to 3.32 Å away), and lies 0.6 Å off the site, and one O atom has moved 1.2 Å towards the defect's site, and two O have formed a bond of 1.51 Å.", "The following capture's numbers are only for information, and aren't settled, since one of its two states is never stable. At a charge of 0 the defect can capture an electron from the conduction-band bottom, which frees 3.56 eV. The atoms then move, by 5.2 amu^½ Å in mass-weighted distance, and give 1.33 eV to phonons, so the emission peaks at 2.23 eV. Of that relaxation, 0.28 eV is the correction for the cell's size, mostly for the ions' polarisation beyond it. The motion and its forces are only those within the cell. By the forces that set off that motion, the phonons' mean energy is 48 meV, and so the Huang–Rhys factor is 28. That makes the band 0.60 eV wide at half its height in the cold, and 0.70 eV at 300 K. The two states' parabolas cross 0.94 eV up, which is the classical barrier to capture without light. Any error in HSE06's gap passes into these energies. This capture is at the level (0/−1), 1.18 eV above the valence-band top and 3.56 eV below the conduction-band bottom. That isn't among the levels above, since the state at a charge of 0 misses being stable by 0.26 eV where it comes nearest. In that state the hole traps itself. 73% of its orbital is on one O, with 7% on another O nearby. The first O's 2 bonds to W, of 1.97 to 2.22 Å, lengthen by between 0.06 and 0.17 Å, and its 2 bonds to La, of 2.58 to 2.68 Å, lengthen by between 0.05 and 0.33 Å. The O moves 0.19 Å relative to those neighbours.", "With the Fermi level at the valence-band top, the formation energy is 2.02 eV at a charge of 0. By these runs that charge is never stable.", "O₂ is taken as no richer than at 1000 K and 1 bar, and all else is at 0 K. With the Fermi level less than 1.54 eV below the conduction-band bottom its energy is below zero, so it would form until it had pushed the Fermi level back.", "The remaining notes are on the crystal's structure and ground state.", "The crystal lies 7 meV per atom above another structure of this formula, one from the Materials Project in space group P2_12_12_1 too but with its atoms arranged differently."]}, "run_times": {"this_property": ["Our DFT code, r²SCAN single point (72 atoms, 12 k-points): 78 s on 4 vCPUs (Intel Xeon Platinum 8259CL).", "Our DFT code, HSE06 single point with band energies (72 atoms, 4 k-points, bands at 5 k-points): 13 min on 32 vCPUs (AMD EPYC).", "Our DFT code, r²SCAN single point with band energies (72 atoms, 24 k-points, bands at 4 k-points): 2.6 min on 4 vCPUs (Intel Xeon 6975P-C).", "Our DFT code, r²SCAN DFPT Γ-point phonons, permittivity and Born charges with their ground state (72 atoms, 12 k-points, further k-points of its own for the field's response): 10 min on 16 vCPUs (AMD EPYC).", "pydefect, finite-size charge corrections, 21 runs: 2 to 5 s each on 4 vCPUs, summing to 64 s.", "Its runs, timed or not, include those on the perfect crystal, and any on an element, but not those behind its hull of competing phases."]}}